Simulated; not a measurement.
{"what": "The passage of one Bi atom through monolayer 1H-WSe₂ with two Se vacancies, one in each face and as close as they can be.", "series": ["Metals through monolayer 1H-WSe₂ with two Se vacancies, one in each face and as close as they can be (the metal changes)", "Bi through openings in monolayer 1H-WSe₂ (the opening changes)", "Bi through sheets with two chalcogen vacancies, one in each face and as close as they can be (the sheet changes)"], "method": "Plane-wave PAW DFT in our DFT code, with a smooth cutoff about 450 eV, Gaussian smearing of 0.01 eV, a dipole correction and a search for lower electronic states at each minimum and top. Structures, and every value that names no other method, are from r²SCAN+rVV10 on Γ alone, at its own lattice constant. The values of HSE06+rVV10, rev-vdW-DF2, RPBE are single points at those structures, and not their own minima or saddles. HSE06's rVV10 has our DFT code's own fitted damping. RPBE has no dispersion. Each value under energies includes the change that r²SCAN+rVV10 gave on a Γ-centred 3×3 k-mesh. The periodic cell is neutral, with one guest, and the sheet free-standing, with no substrate, metal film or field. Energies are static, with no zero-point or thermal terms, and with collinear spin and no spin–orbit coupling.", "search": "The learned potential PET-MAD-S 1.6 proposed the structures: it dropped the atom on up to ten spots of each face (or of one, where they're alike) and put it at 16 random places in the sheet, all within 2.5 Å of the defect's middle, and relaxed 9 ways through, of which 2 had their minima relaxed in DFT. The minima and tops given here were then relaxed in r²SCAN+rVV10, with every atom free and the cell fixed, the tops by a climbing elastic band. The atom was also dropped into the widest channel in r²SCAN+rVV10 itself. The path is the lowest over all those hops, which may be joined through copies by symmetry. Hops that looked far lower than the highest weren't climbed. No path was tried on which the atom stays behind in place of one of the sheet's, so a lower route may exist.", "lab_check": "The barriers are unchecked, as we found no measured one for a metal's passage through a known opening. Against related measurements, mostly on supported sheets or bulk crystals, r²SCAN+rVV10 missed two of our marks. Taking a top under the free atom's energy plus 0.3 eV as passable, it gave 4 of 5 reported outcomes (3 of them inferred with DFT's help), but not the only one that was blocked, Au at bilayer silica. For K on graphene it gave a binding 46% (0.46 eV) stronger, and a height just over 7% lower, than those on graphite, against marks of 25% and 7%. It met our marks on 6 bond lengths in graphene's holes (1.2% off on average; 4 are EXAFS fits of N-doped carbon powders) and on adatoms' sites and magnetism (5 of 6 right, but not Co's site).", "known_errors": "The search can miss a lower path or minimum. A second one, with other random starts and twice the effort, moved 5 of 58 random cases' barriers by over 0.1 eV: one down by 0.4 eV (53%), and four up by 8 to 14%. Another learned potential led DFT to a barrier over 0.1 eV lower in 2 of 27 (by 4 to 5%), and to such a deeper minimum in 1 of 28 (by 7% of its binding). Cells about twice as large moved 10 barriers by 0.05 eV on average (1.5% of their mean, but 45% of the smallest), and their binding energies by up to 7%, though the cases that depend most on the k-mesh weren't among them. In 4 cases VASP, on the same structures, differed by up to 0.02 eV in the barrier (at most 8%) and up to 0.13 eV in the binding energy (29% of that one).", "definitions": "A minimum counts if the guest has pulled none of the sheet's atoms from its place and lies within 3.3 Å of the defect's axis, or else only where no other was found. A landing is the lowest such one that an atom dropped from that side relaxed into, which can lie within the sheet, or at which the proposed paths stopped at over 2.2 Å from the middle on that side, if the way from there has the same top. A barrier is the path's top over that landing, so it leaves out the energy to get away again afterwards. The binding energy is the free atom's and the empty sheet's, less that of the deepest minimum that counts, which needn't lie on the path. A height is over the sheet's middle plane, as that lies about the atom. The solid metal is rhombohedral Bi.", "empty_sheet": {"cell": "W27Se52", "unstrained_lattice_constant_A": 3.299, "faces_are_alike": true, "widest_straight_channel_radius_to_the_nuclei_A": 1.79, "cell_moment_muB": {"r²SCAN+rVV10": 0.0, "HSE06+rVV10": 0.0, "rev-vdW-DF2": 0.0, "RPBE": 0.0}, "highest_filled_and_lowest_empty_level_from_the_upper_vacuum_eV": {"r²SCAN+rVV10": [-5.39, -4.09], "HSE06+rVV10": [-5.62, -3.93]}, "about": "This is the lowest form that was found from starts near the plain cut. One whose atoms have hopped to other sites could be lower.", "largest_move_as_the_opening_relaxed_A": 0.29}, "free_atom_moment_muB": {"r²SCAN+rVV10": 3.0, "HSE06+rVV10": 3.0, "rev-vdW-DF2": 3.0, "RPBE": 3.0}, "energies": {"barrier_from_above_eV": {"r²SCAN+rVV10": 3.0, "HSE06+rVV10": 2.86, "rev-vdW-DF2": 3.05, "RPBE": 3.18}, "binding_energy_eV": {"r²SCAN+rVV10": 2.29, "HSE06+rVV10": 2.79, "rev-vdW-DF2": 2.47, "RPBE": 1.48}, "top_over_the_free_atom_eV": {"r²SCAN+rVV10": 0.7, "HSE06+rVV10": 0.07, "rev-vdW-DF2": 0.57, "RPBE": 1.7}, "deepest_minimum_over_the_solid_metal_eV": {"r²SCAN+rVV10": 0.25}, "top_over_the_solid_metal_eV": {"r²SCAN+rVV10": 3.25}, "deepest_minimum_over_an_adatom_on_the_perfect_sheet_eV": {"r²SCAN+rVV10": -2.0, "HSE06+rVV10": -2.44, "rev-vdW-DF2": -2.14, "RPBE": -1.54}, "top_over_an_adatom_on_the_perfect_sheet_eV": {"r²SCAN+rVV10": 0.99, "HSE06+rVV10": 0.41, "rev-vdW-DF2": 0.9, "RPBE": 1.64}}, "agreement": {"barrier_from_above": "The 4 functionals span 0.32 eV (11% of r²SCAN+rVV10's value), and agree on the sign.", "binding_energy": "The 4 functionals span 1.31 eV (57% of r²SCAN+rVV10's value), and agree on the sign.", "top_over_the_free_atom": "The 4 functionals span 1.63 eV (233% of r²SCAN+rVV10's value), and agree on the sign."}, "rates": {"about": "log₁₀ of the passages a second of an atom at the upper landing, by Arrhenius's law with an assumed, and not calculated, attempt frequency of 10¹³ per second. It leaves out getting away on the far side, and the atom's leaving by easier ways.", "at_100_C": {"r²SCAN+rVV10": -27.5, "HSE06+rVV10": -25.6, "rev-vdW-DF2": -28.2, "RPBE": -29.9, "spread_in_decades": 4.3}, "at_400_C": {"r²SCAN+rVV10": -9.5, "HSE06+rVV10": -8.4, "rev-vdW-DF2": -9.8, "RPBE": -10.8, "spread_in_decades": 2.4}}, "landing_from_above": {"height_A": 2.33, "nearest_neighbours_A": {"W": [2.86, 2.87, 2.87]}, "guest_hirshfeld_moment_muB": 0.28, "guest_bader_charge_e": 0.18, "largest_move_of_a_sheet_atom_A": 0.19, "cell_moment_muB": {"r²SCAN+rVV10": 1.0, "HSE06+rVV10": 1.0, "rev-vdW-DF2": 1.0, "RPBE": 1.0}, "highest_filled_and_lowest_empty_level_from_the_upper_vacuum_eV": {"r²SCAN+rVV10": [-5.05, -4.71], "HSE06+rVV10": [-5.28, -4.65]}}, "top_of_the_path": {"height_A": -1.64, "nearest_neighbours_A": {"W": [2.74, 2.75, 2.92]}, "guest_hirshfeld_moment_muB": 0.07, "guest_bader_charge_e": -0.07, "sheet_bonds_opened": ["W–W from 2.80 to 4.30 Å", "W–W from 2.80 to 4.31 Å", "W–W from 2.81 to 3.47 Å"], "sheet_bonds_made": ["Se–W from 4.40 to 2.89 Å"], "largest_move_of_a_sheet_atom_A": 1.33, "cell_moment_muB": {"r²SCAN+rVV10": 1.0, "HSE06+rVV10": 1.0, "rev-vdW-DF2": 1.0, "RPBE": 1.0}, "highest_filled_and_lowest_empty_level_from_the_upper_vacuum_eV": {"r²SCAN+rVV10": [-4.94, -4.7], "HSE06+rVV10": [-5.21, -4.56]}, "energy_of_bending_the_sheet_alone_eV": 5.08}, "path": {"about": "From above to below, in r²SCAN+rVV10, without the finer mesh. Energies count from the landing from above, and the images' include the smearing's entropy.", "steps": [{"minimum_eV": 0.0, "height_A": 2.33, "nearest_neighbours_A": {"W": [2.86, 2.87, 2.87]}}, {"hop": "climbed", "top_eV": 2.96, "images_height_A": [2.33, 1.86, 1.64, 0.52, -0.28, -1.01, -1.64, -2.04, -2.33], "images_eV": [0.0, 1.73, 2.9, 2.83, 2.84, 2.9, 2.96, 1.1, 0.0], "images_cell_moment_muB": [1.0, 1.0, 1.0, 1.0, 1.0, 1.0, 1.0, 1.0, 1.0], "its_dips_relaxed": [{"minimum_eV": 2.83, "height_A": 0.42, "nearest_neighbours_A": {"W": [2.61, 2.61, 2.72]}}]}, {"minimum_eV": 0.0, "height_A": -2.33, "nearest_neighbours_A": {"W": [2.86, 2.87, 2.87]}}], "crosses_this_far_from_the_axis_A": 0.6}, "structures": {"about": "Cartesian positions in Å, from r²SCAN+rVV10, of the guest and of 24 of the sheet's atoms about its way.", "cell": [[14.846, 8.572, 0.0], [-14.846, 8.572, 0.0], [0.0, 0.0, 17.0]], "empty": ["W 3.25 -1.87 0.00", "W 1.40 0.81 0.00", "Se 3.16 0.02 1.65", "Se 3.16 0.02 -1.65", "W 4.89 0.95 0.00", "W -1.40 0.81 0.00", "W -3.27 3.76 0.00", "Se -1.59 2.73 1.65", "Se -1.59 2.73 -1.65", "W 0.00 3.75 0.00", "Se 1.59 2.73 1.65", "Se 1.59 2.73 -1.65", "W 3.27 3.76 0.00", "W -1.62 -4.71 0.00", "W -3.25 -1.87 0.00", "Se -1.56 -2.74 1.65", "Se -1.56 -2.74 -1.65", "W 1.62 -4.71 0.00", "W 0.00 -1.62 0.00", "Se 1.56 -2.74 1.65", "Se 1.56 -2.74 -1.65", "W -4.89 0.95 0.00", "Se -3.16 0.02 1.65", "Se -3.16 0.02 -1.65"], "landing_from_above": ["Bi 0.02 -0.01 2.39", "W 3.26 -1.88 0.05", "W 1.51 0.92 0.12", "Se 3.27 0.03 1.71", "Se 3.16 0.01 -1.60", "W 4.92 0.96 0.00", "W -1.45 0.82 0.09", "W -3.28 3.78 -0.01", "Se -1.63 2.80 1.68", "Se -1.57 2.73 -1.61", "W 0.02 3.78 0.04", "Se 1.67 2.86 1.71", "Se 1.61 2.77 -1.61", "W 3.30 3.80 -0.01", "W -1.64 -4.76 -0.01", "W -3.27 -1.91 0.04", "Se -1.64 -2.87 1.70", "Se -1.59 -2.77 -1.62", "W 1.62 -4.73 0.00", "W -0.05 -1.74 0.11", "Se 1.60 -2.83 1.70", "Se 1.57 -2.73 -1.60", "W -4.92 0.95 -0.01", "Se -3.25 0.00 1.68", "Se -3.16 0.00 -1.61"], "top_of_the_path": ["Bi 0.25 0.15 -1.76", "W 3.34 -2.01 -0.08", "W 2.49 1.45 -0.42", "Se 3.23 -0.06 1.50", "Se 3.58 -0.25 -1.89", "W 5.08 0.74 -0.03", "W -1.77 0.99 -0.11", "W -3.31 3.81 0.03", "Se -1.61 2.79 1.63", "Se -1.73 2.91 -1.72", "W -0.07 3.87 -0.08", "Se 1.58 2.82 1.51", "Se 1.57 3.21 -1.91", "W 3.17 4.04 -0.04", "W -1.69 -4.74 0.02", "W -3.27 -1.89 -0.03", "Se -1.65 -2.81 1.66", "Se -1.68 -2.91 -1.74", "W 1.65 -4.77 0.02", "W -0.05 -2.03 -0.11", "Se 1.60 -2.79 1.62", "Se 1.66 -2.94 -1.72", "W -4.95 0.91 0.02", "Se -3.25 -0.02 1.66", "Se -3.35 0.00 -1.74"]}, "run_times": ["relaxation with r²SCAN+rVV10 in our DFT code (3 atoms): 8 s on 8 vCPUs (AMD EPYC).", "starting structures, relaxed by the learned potential PET-MAD-S 1.6 (79 atoms): 44 s on 4 vCPUs (AMD EPYC).", "r²SCAN+rVV10 relaxations in our DFT code, with searches for lower electronic states, 19 runs (79 to 80 atoms): 139 to 1,158 s each on 16 vCPUs (AMD EPYC).", "a search for resting places and paths, by the learned potential PET-MAD-S 1.6 (80 atoms): 1,754 s on 8 vCPUs (AMD EPYC).", "r²SCAN+rVV10 climbing elastic band in our DFT code, with a search for lower electronic states at its top, 2 runs (80 atoms): 3,785 to 4,496 s each on 16 vCPUs (AMD EPYC).", "single points in our DFT code, with searches for lower electronic states, by r²SCAN+rVV10, rev-vdW-DF2, RPBE, 4 runs (1 to 80 atoms): 51 to 1,512 s each on 16 vCPUs (AMD EPYC).", "HSE06+rVV10 single point in our DFT code, started from r²SCAN+rVV10's, with searches for lower electronic states, 4 runs (1 to 80 atoms): 17 to 57 s each on one H200.", "single points in our DFT code, with searches for lower electronic states, by r²SCAN+rVV10 (79 atoms): 391 s on 16 vCPUs (AMD EPYC).", "r²SCAN+rVV10 relaxation of the solid metal in our DFT code (2 atoms): 22 s on 8 vCPUs (AMD EPYC)."]}